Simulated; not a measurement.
{"step": "cyclo[C(CCH2)CHCH(O)CHCH]* + O* → cyclo[C(CCH)CHCH(O)CHCH]* + OH*", "face": "Ru(10-11)", "about": "Part of a network of reactions for the thermal atomic layer deposition of Ru on itself. The slab was cut from the crystal at rev-vdW-DF2's lattice (a = 2.711, c = 4.276 Å), and is 6.5 Å thick, with its lowest 50% of atoms held. In rev-vdW-DF2 its surface energy is 10% above that of the lowest face that was tried, (0001). In rev-vdW-DF2's tests of this slab with Cl, CO and an adatom, a finer k-mesh than the energies' moved an energy of adsorption by up to 0.02 eV (1.0%), a wider cell (where the site was the same) by 0.008 eV (0.4%), and more held layers by 0.09 eV (4.8%), where the percentages are of those energies' mean size.", "method": "Plane-wave PAW DFT in our DFT code. rev-vdW-DF2 made the structures and vibrations, from starts that learned potentials proposed, and r²SCAN+rVV10, optB88-vdW and RPBE are single points on those structures. optB88-vdW is close kin to rev-vdW-DF2, so their agreement shows little, and RPBE has no dispersion, so it binds large fragments too weakly. A star marks what is adsorbed. Each fragment is alone in its cell on a clean face, where a film that grows is crowded and rough. Energies are electronic, with no zero-point energy unless they say so. The slab is Ru56, with its lowest 28 atoms held, in a cell of 0.93 nm² by 22.5 Å, with a dipole correction. Its k-mesh is 2×2 shifted for structures and 3×3 for energies, which are extrapolated from a Gaussian smearing of 0.2 eV. Each energy had a search for lower electronic states. rev-vdW-DF2's also tested for a magnet, and the other methods have spin only where it found one. Wavenumbers are with the slab held still, so by the reduced mass the stretch of a bond to one of its atoms is too low, by up to about half where that atom is much the lighter. Reactants and products are each at their lowest found, and apart, from runs that aren't among those timed here. Atoms count as bonded within 1.22 times the sum of their covalent radii plus 0.1 Å, and hollows of different stacking aren't told apart.", "search": "The learned potential PET-MAD began 18 scans and 40 guesses with the bonds half made, and refined the lowest, which it also tried at 24 other places. Another learned potential climbed from 32 copies of the lowest tops. DFT tried 1 of the lowest paths, and a lower one may exist. Moves between sites and conformers are taken to be faster than the step. One calculator jumped between all these structures, which is the likely cause of any warning on its trajectory's energy.", "known_errors": ["Against 15 barriers of small molecules on Ru, Rh, Ir and NiAl, derived from measurements (three are those of functionals that match molecular beams, one of them RPBE), the mean absolute error was 0.41 eV (46% of the mean size) in rev-vdW-DF2, 0.50 (55%) in r²SCAN+rVV10, 0.35 (39%) in optB88-vdW and 0.16 (18%) in RPBE. On average rev-vdW-DF2 put the 7 from the gas 0.56 eV (77%) too low, the 5 splittings on the surface 0.29 eV (31%) too low and the 3 recombinations 0.28 eV (22%) too high. In rev-vdW-DF2, 29 differences between them of over 0.2 eV (0.87 on average) were 58% off, and 86% had the right sign. So rev-vdW-DF2 missed our pass mark (0.2 eV and 25%, with differences under 50% off and 85% right in sign). RPBE met it. Trends between faces are barely tested. No measured case had a halogen, a precursor or a large ligand, or was on Mo or a silicide.", "A random 162 steps were searched again on PET-MAD alone, about three times as hard and from another seed. In rev-vdW-DF2 its top was over 0.1 eV lower (about 14% of a typical barrier) in 24, and that much higher in 11. Only 10 of the lower ones were converged saddles that lead to the products, and those were at most 0.5 eV lower.", "As a test of the program alone, VASP made r²SCAN+rVV10 single points on the same structures for 1099 steps of smaller fragments without spin. Its barriers differed from our DFT code's by a mean 0.004 eV (0.6% of their mean size), and by at most 0.03."], "outcome": "The top is a saddle that was converged on DFT's forces, with a negative curvature along its mode. DFT relaxations from its two sides gave the structures before and after it. Those could stop at 0.05 eV/Å, so either may be a shelf and no true minimum.", "top_above_the_reactants_eV": {"rev-vdW-DF2": 1.35, "r²SCAN+rVV10": 1.41, "optB88-vdW": 1.39, "RPBE": 1.49, "range": "0.14 eV, 10% of their mean size (0.06 eV without RPBE)"}, "reaction_energy_eV": {"rev-vdW-DF2": 0.21, "r²SCAN+rVV10": 0.14, "optB88-vdW": 0.27, "RPBE": 0.31, "range": "0.17 eV, 73% of their mean size (0.13 eV without RPBE)", "signs": "agree"}, "rates": {"about": "By transition-state theory, at kT/h over the highest in free energy of the top and the two sides, with no tunnelling, diffusion or count of equivalent paths. Where two fragments meet, a constant is per site, and is to be multiplied by both coverages. The adsorbate's atoms vibrate harmonically on a rigid slab, with imaginary modes and those under 50 cm⁻¹ raised to that, which understates the entropy of what is loosely bound.", "°C": [200, 300, 400], "forward": {"rev-vdW-DF2_zero_point_change_to_the_top_eV": -0.12, "rev-vdW-DF2_prefactor_over_the_top_at_300_°C_per_s": "3.3e+12", "log10_rate_constant_per_s": {"rev-vdW-DF2": [-0.7, 1.7, 3.3], "r²SCAN+rVV10": [-1.3, 1.2, 2.9], "optB88-vdW": [-1.1, 1.3, 3.0], "RPBE": [-2.2, 0.4, 2.2], "range": [1.5, 1.3, 1.1], "range_without_RPBE": [0.6, 0.5, 0.4]}}, "backward": {"rev-vdW-DF2_zero_point_change_to_the_top_eV": -0.1, "rev-vdW-DF2_prefactor_over_the_top_at_300_°C_per_s": "2.1e+12", "log10_rate_constant_per_s": {"rev-vdW-DF2": [1.2, 3.1, 4.5], "r²SCAN+rVV10": [-0.2, 2.0, 3.5], "optB88-vdW": [1.5, 3.3, 4.7], "RPBE": [0.7, 2.7, 4.1], "range": [1.7, 1.3, 1.2], "range_without_RPBE": [1.7, 1.3, 1.2]}}}, "in_rev-vdW-DF2": {"apart": {"cyclo[C(CCH2)CHCH(O)CHCH]*": "C to 2 Ru (×2); C to 1 Ru (×4); O to 2 Ru", "O*": "O to 3 Ru", "cyclo[C(CCH)CHCH(O)CHCH]*": "C to 3 Ru; C to 2 Ru; C to 1 Ru (×4); O to 2 Ru", "OH*": "O to 3 Ru"}, "along_the_path": {"before": {"eV_against_the_top_on_the_structures_mesh": -1.09, "parting_C1–H2_Å": 1.1, "forming_H2–O15_Å": 2.3, "bonded": "C to 2 Ru (×2); C to 1 Ru (×4); O to 2 Ru; O to 3 Ru"}, "top": {"eV_against_the_top_on_the_structures_mesh": 0.0, "parting_C1–H2_Å": 1.44, "forming_H2–O15_Å": 1.25, "bonded": "C to 2 Ru (×2); C to 1 Ru (×4); O to 2 Ru (×2)"}, "after": {"eV_against_the_top_on_the_structures_mesh": -0.6, "parting_C1–H2_Å": 3.17, "forming_H2–O15_Å": 0.97, "bonded": "C to 2 Ru (×2); C to 1 Ru (×4); O to 2 Ru; O to 3 Ru"}}, "at_the_top": {"bonds_to_the_slab_Å": {"C1–Ru(s)": [2.19, 2.27], "C4–Ru(s)": [2.08, 2.09], "C5–Ru(s)": [2.19], "C6–Ru(s)": [2.26], "C8–Ru(s)": [2.17], "O12–Ru(s)": [2.08, 2.11], "C13–Ru(s)": [2.14], "O15–Ru(s)": [2.03, 2.06]}, "own_bonds_Å": {"C1–C4": 1.46, "C4–C5": 1.47, "C5–C6": 1.46, "C6–C8": 1.47, "C8–C10": 1.53, "C10–O12": 1.45, "C5–C13": 1.48, "C10–C13": 1.54, "H2–O15": 1.25}, "bader_charge_e": -2.0, "bader_charges_e": {"C1": -0.39, "C4": -0.28, "C5": -0.08, "C6": -0.14, "C8": -0.14, "C10": 0.46, "O12": -0.97, "C13": -0.15, "O15": -0.91}, "work_function_eV": {"clean": 5.2, "with_it": 4.63}, "d_band_centre_of_the_bonded_atoms_when_clean_eV": -1.38, "largest_move_of_a_slab_atom_Å": 0.14, "wavenumbers_cm-1": "1540i 171 183 227 262 326 338 350 399 418 432 461 500 510 530 565 604 634 668 696 785 795 835 861 904 926 937 972 1024 1031 1060 1080 1134 1164 1203 1240 1247 1263 1273 1308 2836 2945 3015 3025 3060", "structure_Å": "C1 0.00 0.00 1.59; H2 1.14 -0.89 1.62; H3 0.10 0.72 2.42; C4 -1.22 -0.80 1.56; C5 -2.46 -0.12 1.97; C6 -2.49 1.34 2.07; H7 -1.73 1.93 2.57; C8 -3.88 1.78 1.91; H9 -4.17 2.72 2.40; C10 -4.75 0.57 2.22; H11 -5.01 0.53 3.30; O12 -6.04 0.61 1.56; C13 -3.85 -0.61 1.83; H14 -4.08 -1.58 2.30; O15 1.97 -1.79 1.42; Ru(s) 0.98 0.56 -0.28; Ru(s) -1.60 0.65 0.11; Ru(s) -1.60 -2.22 0.07; Ru(s) -3.87 1.98 -0.25; Ru(s) -6.50 1.97 0.07; Ru(s) 3.24 -0.84 0.11; Ru(s) -3.88 -0.79 -0.29; Ru(s) 1.05 -2.17 -0.34"}}, "run_times": ["a search for a fragment's poses with the learned potential PET-MAD (70 atoms): 806 s on 16 vCPUs (Intel Xeon).", "a search for a step's saddles with the learned potential PET-MAD (71 atoms): 1,499 s on 16 vCPUs (AMD EPYC).", "rev-vdW-DF2 search for a saddle and its ends in our DFT code, with the learned potential PET-MAD choosing the steps (71 atoms): 568 s on 16 vCPUs (Intel Xeon).", "rev-vdW-DF2 relaxation of a slab in our DFT code (56 atoms): 27 s on 16 vCPUs (AMD EPYC).", "rev-vdW-DF2 single point on a slab in our DFT code, with a search for lower electronic states, 3 runs (56 to 71 atoms): 19 to 413 s each on 16 vCPUs (AMD EPYC, Intel Xeon).", "r²SCAN+rVV10 single point on a slab in our DFT code, with a search for lower electronic states, 2 runs (56 to 71 atoms): 134 to 320 s each on 16 vCPUs (AMD EPYC, Intel Xeon).", "optB88-vdW single point on a slab in our DFT code, with a search for lower electronic states, 2 runs (56 to 71 atoms): 45 to 122 s each on 16 vCPUs (AMD EPYC, Intel Xeon).", "RPBE single point on a slab in our DFT code, with a search for lower electronic states, 2 runs (56 to 71 atoms): 47 to 65 s each on 16 vCPUs (AMD EPYC, Intel Xeon).", "searches for saddles and their ends with a learned potential, and not DFT (71 atoms): 19 s on one shared H100.", "rev-vdW-DF2 force constants of an adsorbate by finite differences in our DFT code, 3 runs (71 atoms): 299 to 633 s each on 16 vCPUs (AMD EPYC, Intel Xeon)."]}